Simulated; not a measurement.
{"material": "RuSb on 6H-SiC(000-1)", "family": "contacts to silicon carbide", "design": {"semiconductor": "6H-SiC", "face": "(000-1)", "contact": "RuSb"}, "name": "RuSb on 6H-SiC(000-1)", "semiconductor": "6H-SiC", "semiconductor_face": "(000-1)", "contact": "RuSb", "contact_structure": "relaxed from COD 9009912", "contact_space_group": "Pnma", "spin": "none, so any magnetic order is left out", "terminating_element": null, "segregated_element": null, "method": "Periodic cells of alternating semiconductor and contact, each with two interfaces and its own orientation of the contact, which takes the strain. The learned potential PET-MAD chose each cell's endings and arrangement. Our DFT code then relaxed all but the semiconductor's middle in r²SCAN (PAW, 480 eV). A barrier joins r²SCAN's Fermi level to the bulk's HSE06 band edges through the electrostatic potential in that middle, with spin–orbit coupling in the valence edge. It is the named face's, and the interface energy is the mean of that face's and the opposite one's. The interface energy is against the bulk semiconductor and the strained contact, whose strain energy is the learned potential's, at the chemical potentials given, which are in the middle of any range that is left free, and against the pure element for any added atoms. That with no reservoir has each cell at the potentials that favour it least, of those that the two crystals allow. A relaxation has settled once its forces are under 0.12 eV/Å and the next step promises under 0.03 eV, or once they are under 0.35 eV/Å and two steps have gained under 0.03 eV.", "check_against_measurements": {"summary": "This method failed its comparison with measurements on such contacts. Against 8 published barriers of cleanly laid or reacted contacts on bare 6H-SiC, it was 0.39 eV off (root mean square), and 0.18 eV too high on average. Seven more, on oxygen-covered 3C-SiC, were 0.71 eV too low. Over all 15, the difference between two contacts was 0.51 eV off, which is worse than the 0.41 eV of predicting none, and had the right sign in only 12 of 23 pairs that differ by 0.2 eV or more. Most compounds, and interface energies, are unchecked. The calculated gaps are 0.11 to 0.14 eV under the measured ones in Hara's thesis (Kyoto University). So these values are this method's, and aren't known to be a real contact's.", "properties": {}}, "notes": ["on this polar face the barrier is rough, as the potential's slope in the semiconductor's middle is followed in a straight line to the face", "every interface is clean and at 0 K; the search lets the outer 3 to 4 Å of each crystal mix, which for a reactive metal can take up most or all of the contact, as that may be only 11 Å thick", "the search is short and can miss the lowest arrangement, and the barriers have no image lowering or band bending", "the k-mesh is shifted to leave out the zone's centre, so states at a band's very edge aren't sampled; a negative barrier means that the Fermi level lies in the band, and its size is rough", "VASP supplied the band edges' small steps from the k-mesh to the true extrema, and the spin–orbit shift", "the search could add or remove outer atoms, so the element that meets the contact needn't be the one that usually ends this face"], "electron_barrier_eV": 1.2, "hole_barrier_eV": 1.71, "hse06_band_gap_eV": 2.91, "interface_energy_J_per_m2": 1.21, "interface_energy_with_no_reservoir_J_per_m2": 1.62, "values_are": "means over the cells", "cells_without_a_result": 0, "barrier_standard_error_eV": 0.16, "barrier_standard_error_is": "from the 0.27 eV by which such a contact's cells usually scatter", "chemical_potentials_against_the_elements_eV": {"Si": -0.36, "C": -0.36, "Ru": -0.15, "Sb": -0.15}, "cells": [{"contact_face": "(001)", "contact_strains_percent": [4.7, -7.0], "area_angstrom2": 65.6, "formula": "C64Ru27Sb24Si72", "electron_barrier_eV": 1.3, "hole_barrier_eV": 1.61, "interface_energy_J_per_m2": 1.48, "rough_electron_barrier_at_the_opposite_face_eV": 0.67, "k_mesh": [4, 4, 1], "largest_force_eV_per_angstrom": 0.218, "relaxation_settled": true, "thickest_mixed_layer_angstrom": 0.0, "contact_atoms": 51, "contact_atoms_over_3.6_angstrom_from_the_semiconductors": 34, "structure_from_the_learned_potential": {"lattice_angstrom": [[6.153, 0.0, 0.0], [0.0, 10.658, 0.0], [2.902, -1.764, 36.479]], "species": ["Ru", "Ru", "Ru", "Sb", "Sb", "Sb", "Sb", "Sb", "Sb", "Ru", "Ru", "Ru", "Si", "Si", "Si", "Si", "Si", "Si", "Si", "Si", "C", "C", "C", "C", "C", "C", "C", "C", "Si", "Si", "Si", "Si", "Si", "Si", "Si", "Si", "C", "C", "C", "C", "C", "C", "C", "C", "Si", "Si", "Si", "Si", "Si", "Si", "Si", "Si", "C", "C", "C", "C", "C", "C", "C", "C", "Si", "Si", "Si", "Si", "Si", "Si", "Si", "Si", "C", "C", "C", "C", "C", "C", "C", "C", "Si", "Si", "Si", "Si", "Si", "Si", "Si", "Si", "C", "C", "C", "C", "C", "C", "C", "C", "Si", "Si", "Si", "Si", "Si", "Si", "Si", "Si", "C", "C", "C", "C", "C", "C", "C", "C", "Si", "Si", "Si", "Si", "Si", "Si", "Si", "Si", "C", "C", "C", "C", "C", "C", "C", "C", "Si", "Si", "Si", "Si", "Si", "Si", "Si", "Si", "C", "C", "C", "C", "C", "C", "C", "C", "Si", "Si", "Si", "Si", "Si", "Si", "Si", "Si", "Ru", "Ru", "Ru", "Ru", "Ru", "Ru", "Sb", "Sb", "Sb", "Sb", "Sb", "Sb", "Ru", "Ru", "Ru", "Ru", "Ru", "Ru", "Sb", "Sb", "Sb", "Sb", "Sb", "Sb", "Ru", "Ru", "Ru", "Ru", "Ru", "Ru", "Sb", "Sb", "Sb", "Sb", "Sb", "Sb", "Ru", "Ru", "Ru"], "cartesian_positions_angstrom": [[3.32, 4.157, -14.92], [3.355, 8.062, -14.81], [3.222, 0.772, -14.758], [1.492, 9.538, -13.84], [1.835, 6.078, -13.905], [1.447, 2.702, -13.933], [5.069, 4.66, -13.119], [5.165, 7.543, -12.915], [4.827, 0.751, -12.784], [1.248, 0.852, -12.034], [3.27, 9.098, -11.942], [3.124, 3.309, -11.957], [1.578, 4.411, -10.476], [3.057, 7.178, -10.456], [6.123, 7.129, -10.445], [1.508, 9.748, -10.375], [4.6, 4.423, -10.364], [3.098, 1.71, -10.321], [6.139, 1.796, -10.324], [4.651, 9.802, -10.258], [1.525, 6.222, -9.892], [4.584, 6.227, -9.842], [0.013, 3.578, -9.8], [6.159, 8.865, -9.745], [1.537, 0.874, -9.734], [3.078, 3.533, -9.717], [3.065, 8.904, -9.7], [4.637, 0.898, -9.671], [1.536, 6.219, -7.934], [4.603, 6.224, -7.908], [0.007, 3.563, -7.883], [0.007, 8.871, -7.849], [3.076, 3.541, -7.853], [3.081, 8.892, -7.838], [1.529, 0.883, -7.834], [4.62, 0.896, -7.802], [6.151, 5.342, -7.293], [3.068, 5.331, -7.288], [1.545, 7.983, -7.264], [4.616, 7.989, -7.254], [1.533, 2.663, -7.25], [4.626, 2.679, -7.237], [6.156, 10.647, -7.228], [3.072, 0.007, -7.227], [6.155, 5.335, -5.369], [1.541, 7.985, -5.353], [0.003, -0.005, -5.332], [1.537, 2.668, -5.345], [3.073, 5.333, -5.367], [4.617, 7.988, -5.349], [3.075, 10.66, -5.332], [4.62, 2.674, -5.341], [4.614, 6.213, -4.733], [6.156, 8.875, -4.724], [4.616, 0.891, -4.72], [6.156, 3.561, -4.726], [1.538, 6.214, -4.73], [3.077, 8.878, -4.724], [1.537, 0.891, -4.716], [3.076, 3.557, -4.728], [4.615, 6.217, -2.831], [6.153, 8.882, -2.831], [4.615, 0.888, -2.831], [6.153, 3.553, -2.831], [1.538, 6.217, -2.831], [3.077, 8.882, -2.831], [1.538, 0.888, -2.831], [3.077, 3.553, -2.831], [3.077, 7.105, -2.204], [4.615, 9.77, -2.204], [3.077, 1.776, -2.204], [4.615, 4.441, -2.204], [6.153, 7.105, -2.204], [1.538, 9.77, -2.204], [6.153, 1.776, -2.204], [1.538, 4.441, -2.204], [3.077, 7.105, -0.317], [4.615, 9.77, -0.317], [3.077, 1.776, -0.317], [4.615, 4.441, -0.317], [6.153, 7.105, -0.317], [1.538, 9.77, -0.317], [6.153, 1.776, -0.317], [1.538, 4.441, -0.317], [6.153, 5.329, 0.307], [1.538, 7.993, 0.307], [0.0, 0.0, 0.307], [1.538, 2.664, 0.307], [3.077, 5.329, 0.307], [4.615, 7.993, 0.307], [3.077, 10.658, 0.307], [4.615, 2.664, 0.307], [6.153, 5.329, 2.2], [1.538, 7.993, 2.2], [0.0, 0.0, 2.2], [1.538, 2.664, 2.2], [3.077, 5.329, 2.2], [4.615, 7.993, 2.2], [3.077, 10.658, 2.2], [4.615, 2.664, 2.2], [3.077, 7.105, 2.831], [4.615, 9.77, 2.831], [3.077, 1.776, 2.831], [4.615, 4.441, 2.831], [6.153, 7.105, 2.831], [1.538, 9.77, 2.831], [6.153, 1.776, 2.831], [1.538, 4.441, 2.831], [3.076, 7.1, 4.693], [4.619, 9.785, 4.699], [3.084, 1.77, 4.742], [4.62, 4.425, 4.746], [6.146, 7.093, 4.701], [1.527, 9.784, 4.696], [6.155, 1.786, 4.742], [1.54, 4.42, 4.739], [4.604, 6.207, 5.344], [6.147, 8.874, 5.298], [4.632, 0.892, 5.387], [6.16, 3.551, 5.433], [1.539, 6.204, 5.316], [3.072, 8.893, 5.256], [1.532, 0.896, 5.367], [3.083, 3.538, 5.403], [3.068, 8.91, 7.096], [6.142, 8.851, 7.16], [1.533, 6.217, 7.181], [4.586, 6.23, 7.229], [1.534, 0.889, 7.272], [3.092, 3.519, 7.32], [4.646, 0.874, 7.31], [0.02, 3.559, 7.383], [1.565, 7.989, 7.716], [4.561, 8.01, 7.742], [3.077, 0.003, 7.788], [6.139, 5.402, 7.88], [0.022, 10.566, 7.876], [3.05, 5.324, 7.88], [4.634, 2.65, 8.01], [1.573, 2.645, 8.014], [1.74, 8.195, 9.55], [4.305, 8.326, 9.566], [2.993, 10.35, 9.636], [0.132, 5.769, 9.736], [0.351, 10.142, 9.721], [2.826, 5.447, 9.739], [4.644, 2.618, 9.954], [1.695, 2.577, 9.985], [6.079, 7.839, 10.918], [0.157, 4.024, 11.182], [0.12, 1.191, 11.177], [3.023, 7.166, 11.202], [3.176, 1.151, 11.399], [3.174, 4.027, 11.437], [4.899, 9.812, 12.368], [4.999, 5.937, 12.507], [4.935, 2.59, 12.873], [1.329, 7.915, 13.287], [1.352, 0.82, 13.468], [1.446, 4.31, 13.578], [3.123, 6.268, 14.3], [3.121, 9.669, 14.29], [3.076, 2.45, 14.558], [0.062, 6.185, 14.926], [0.071, 9.64, 14.884], [0.058, 2.557, 15.178], [4.369, 4.412, 15.871], [4.438, 7.929, 15.849], [4.45, 0.704, 15.924], [1.914, 6.182, 16.783], [1.92, 9.639, 16.747], [1.924, 2.564, 17.043], [0.09, 4.498, 17.722], [0.12, 7.948, 17.743], [0.136, 0.609, 17.769], [3.164, 4.511, 18.372], [3.201, 7.927, 18.327], [3.211, 0.617, 18.372], [4.996, 6.182, 19.284], [4.971, 9.625, 19.34], [4.975, 2.57, 19.081], [1.236, 4.379, 20.195], [1.399, 7.948, 20.191], [1.398, 0.697, 20.193], [3.14, 6.025, 21.206], [3.132, 9.619, 21.362], [3.155, 2.698, 21.035]]}, "structure_relaxed_in_r2scan": {"lattice_angstrom": [[6.153, 0.0, 0.0], [0.0, 10.658, 0.0], [2.824, -1.614, 36.52]], "species": ["Ru", "Ru", "Ru", "Sb", "Sb", "Sb", "Sb", "Sb", "Sb", "Ru", "Ru", "Ru", "Si", "Si", "Si", "Si", "Si", "Si", "Si", "Si", "C", "C", "C", "C", "C", "C", "C", "C", "Si", "Si", "Si", "Si", "Si", "Si", "Si", "Si", "C", "C", "C", "C", "C", "C", "C", "C", "Si", "Si", "Si", "Si", "Si", "Si", "Si", "Si", "C", "C", "C", "C", "C", "C", "C", "C", "Si", "Si", "Si", "Si", "Si", "Si", "Si", "Si", "C", "C", "C", "C", "C", "C", "C", "C", "Si", "Si", "Si", "Si", "Si", "Si", "Si", "Si", "C", "C", "C", "C", "C", "C", "C", "C", "Si", "Si", "Si", "Si", "Si", "Si", "Si", "Si", "C", "C", "C", "C", "C", "C", "C", "C", "Si", "Si", "Si", "Si", "Si", "Si", "Si", "Si", "C", "C", "C", "C", "C", "C", "C", "C", "Si", "Si", "Si", "Si", "Si", "Si", "Si", "Si", "C", "C", "C", "C", "C", "C", "C", "C", "Si", "Si", "Si", "Si", "Si", "Si", "Si", "Si", "Ru", "Ru", "Ru", "Ru", "Ru", "Ru", "Sb", "Sb", "Sb", "Sb", "Sb", "Sb", "Ru", "Ru", "Ru", "Ru", "Ru", "Ru", "Sb", "Sb", "Sb", "Sb", "Sb", "Sb", "Ru", "Ru", "Ru", "Ru", "Ru", "Ru", "Sb", "Sb", "Sb", "Sb", "Sb", "Sb", "Ru", "Ru", "Ru"], "cartesian_positions_angstrom": [[3.347, 4.445, -14.908], [3.329, 7.736, -14.814], [3.275, 0.215, -14.74], [1.362, 9.372, -13.872], [1.767, 5.934, -13.556], [1.884, 2.506, -14.054], [5.181, 4.542, -13.106], [5.143, 7.436, -12.884], [4.84, 0.955, -12.848], [1.229, 0.78, -12.037], [3.222, 8.996, -11.98], [3.171, 3.354, -11.905], [1.568, 4.422, -10.457], [3.061, 7.148, -10.439], [6.145, 7.127, -10.437], [1.513, 9.74, -10.396], [4.603, 4.432, -10.342], [3.092, 1.719, -10.295], [6.144, 1.79, -10.346], [4.66, 9.8, -10.345], [1.531, 6.215, -9.847], [4.601, 6.226, -9.816], [0.01, 3.566, -9.787], [6.16, 8.868, -9.75], [1.536, 0.869, -9.743], [3.074, 3.54, -9.704], [3.086, 8.901, -9.742], [4.637, 0.886, -9.684], [1.537, 6.215, -7.92], [4.608, 6.222, -7.902], [0.007, 3.552, -7.88], [0.005, 8.871, -7.868], [3.078, 3.54, -7.856], [3.084, 8.887, -7.877], [1.529, 0.873, -7.857], [4.619, 0.883, -7.822], [6.152, 5.331, -7.275], [3.072, 5.327, -7.271], [1.548, 7.986, -7.262], [4.614, 7.989, -7.253], [1.536, 2.652, -7.248], [4.623, 2.664, -7.234], [6.156, 10.642, -7.227], [3.07, -0.005, -7.232], [6.154, 5.33, -5.367], [1.541, 7.985, -5.358], [0.003, -0.006, -5.339], [1.536, 2.663, -5.35], [3.074, 5.326, -5.366], [4.616, 7.984, -5.354], [3.072, 10.652, -5.34], [4.619, 2.666, -5.346], [4.613, 6.209, -4.728], [6.155, 8.875, -4.723], [4.614, 0.886, -4.719], [6.155, 3.556, -4.721], [1.539, 6.212, -4.727], [3.078, 8.875, -4.723], [1.538, 0.89, -4.716], [3.077, 3.551, -4.723], [4.615, 6.217, -2.831], [6.153, 8.882, -2.831], [4.615, 0.888, -2.831], [6.153, 3.553, -2.831], [1.538, 6.217, -2.831], [3.077, 8.882, -2.831], [1.538, 0.888, -2.831], [3.077, 3.553, -2.831], [3.077, 7.105, -2.204], [4.615, 9.77, -2.204], [3.077, 1.776, -2.204], [4.615, 4.441, -2.204], [6.153, 7.105, -2.204], [1.538, 9.77, -2.204], [6.153, 1.776, -2.204], [1.538, 4.441, -2.204], [3.077, 7.105, -0.317], [4.615, 9.77, -0.317], [3.077, 1.776, -0.317], [4.615, 4.441, -0.317], [6.153, 7.105, -0.317], [1.538, 9.77, -0.317], [6.153, 1.776, -0.317], [1.538, 4.441, -0.317], [6.153, 5.329, 0.307], [1.538, 7.993, 0.307], [0.0, 0.0, 0.307], [1.538, 2.664, 0.307], [3.077, 5.329, 0.307], [4.615, 7.993, 0.307], [3.077, 10.658, 0.307], [4.615, 2.664, 0.307], [6.153, 5.329, 2.2], [1.538, 7.993, 2.2], [0.0, 0.0, 2.2], [1.538, 2.664, 2.2], [3.077, 5.329, 2.2], [4.615, 7.993, 2.2], [3.077, 10.658, 2.2], [4.615, 2.664, 2.2], [3.077, 7.105, 2.831], [4.615, 9.77, 2.831], [3.077, 1.776, 2.831], [4.615, 4.441, 2.831], [6.153, 7.105, 2.831], [1.538, 9.77, 2.831], [6.153, 1.776, 2.831], [1.538, 4.441, 2.831], [3.077, 7.101, 4.701], [4.617, 9.783, 4.703], [3.082, 1.768, 4.741], [4.617, 4.428, 4.75], [6.149, 7.098, 4.707], [1.528, 9.784, 4.701], [6.152, 1.789, 4.743], [1.541, 4.425, 4.744], [4.61, 6.21, 5.344], [6.147, 8.876, 5.301], [4.631, 0.89, 5.378], [6.159, 3.556, 5.428], [1.54, 6.209, 5.325], [3.07, 8.891, 5.262], [1.528, 0.898, 5.36], [3.08, 3.534, 5.394], [3.067, 8.909, 7.102], [6.14, 8.859, 7.168], [1.539, 6.228, 7.198], [4.604, 6.241, 7.233], [1.534, 0.891, 7.265], [3.082, 3.514, 7.314], [4.642, 0.88, 7.299], [0.014, 3.563, 7.391], [1.561, 7.998, 7.734], [4.559, 8.016, 7.761], [3.076, 0.0, 7.78], [6.156, 5.41, 7.913], [0.024, 10.577, 7.868], [3.067, 5.323, 7.864], [4.618, 2.651, 7.997], [1.563, 2.644, 8.008], [1.701, 8.217, 9.578], [4.3, 8.292, 9.605], [3.01, 10.347, 9.624], [0.091, 5.796, 9.793], [0.313, 10.174, 9.726], [2.973, 5.403, 9.714], [4.612, 2.589, 9.938], [1.636, 2.574, 9.976], [6.065, 7.876, 10.989], [0.049, 4.017, 11.196], [0.057, 1.209, 11.191], [2.959, 7.083, 11.162], [3.153, 1.143, 11.389], [3.122, 3.957, 11.398], [4.899, 9.841, 12.446], [5.027, 5.956, 12.545], [4.878, 2.57, 12.927], [1.254, 7.958, 13.383], [1.342, 0.806, 13.441], [1.448, 4.274, 13.594], [3.095, 6.293, 14.286], [3.105, 9.711, 14.394], [3.051, 2.39, 14.643], [0.041, 6.107, 14.965], [0.05, 9.795, 15.013], [0.04, 2.452, 15.24], [4.321, 4.386, 15.859], [4.452, 7.934, 15.84], [4.372, 0.707, 16.106], [1.919, 6.185, 16.747], [1.888, 9.637, 16.87], [1.912, 2.521, 17.104], [0.084, 4.508, 17.684], [0.081, 7.87, 17.759], [0.081, 0.641, 17.929], [3.181, 4.524, 18.338], [3.164, 7.865, 18.36], [3.144, 0.578, 18.543], [4.987, 6.151, 19.343], [4.969, 9.555, 19.42], [4.92, 2.62, 19.146], [1.286, 4.399, 20.08], [1.519, 7.834, 20.325], [1.219, 0.776, 20.398], [3.118, 5.849, 21.254], [3.07, 9.878, 21.463], [3.142, 2.647, 21.12]]}}, {"contact_face": "(100)", "contact_strains_percent": [6.8, 6.6], "area_angstrom2": 57.4, "formula": "C63Ru20Sb16Si70", "electron_barrier_eV": 1.27, "hole_barrier_eV": 1.64, "interface_energy_J_per_m2": 1.17, "rough_electron_barrier_at_the_opposite_face_eV": 0.76, "k_mesh": [4, 4, 1], "largest_force_eV_per_angstrom": 0.079, "relaxation_settled": true, "thickest_mixed_layer_angstrom": 0.0, "contact_atoms": 36, "contact_atoms_over_3.6_angstrom_from_the_semiconductors": 20, "structure_from_the_learned_potential": {"lattice_angstrom": [[6.153, 5.329, 0.0], [-7.692, 2.664, 0.0], [-1.354, -1.585, 36.897]], "species": ["Ru", "Ru", "Ru", "Ru", "Sb", "Sb", "Sb", "Sb", "Ru", "Ru", "Ru", "Si", "Si", "Si", "Si", "Si", "Si", "Si", "C", "C", "C", "C", "C", "C", "C", "Si", "Si", "Si", "Si", "Si", "Si", "Si", "C", "C", "C", "C", "C", "C", "C", "Si", "Si", "Si", "Si", "Si", "Si", "Si", "C", "C", "C", "C", "C", "C", "C", "Si", "Si", "Si", "Si", "Si", "Si", "Si", "C", "C", "C", "C", "C", "C", "C", "Si", "Si", "Si", "Si", "Si", "Si", "Si", "C", "C", "C", "C", "C", "C", "C", "Si", "Si", "Si", "Si", "Si", "Si", "Si", "C", "C", "C", "C", "C", "C", "C", "Si", "Si", "Si", "Si", "Si", "Si", "Si", "C", "C", "C", "C", "C", "C", "C", "Si", "Si", "Si", "Si", "Si", "Si", "Si", "C", "C", "C", "C", "C", "C", "C", "Si", "Si", "Si", "Si", "Si", "Si", "Si", "C", "C", "C", "C", "C", "C", "C", "Si", "Si", "Si", "Si", "Si", "Si", "Si", "Ru", "Ru", "Ru", "Ru", "Ru", "Sb", "Sb", "Sb", "Sb", "Ru", "Ru", "Ru", "Ru", "Sb", "Sb", "Sb", "Sb", "Ru", "Ru", "Ru", "Ru", "Sb", "Sb", "Sb", "Sb"], "cartesian_positions_angstrom": [[-1.21, 5.282, -14.791], [2.391, 4.207, -14.77], [-4.196, 2.652, -14.668], [-0.551, 1.603, -14.674], [4.815, 4.523, -13.844], [1.882, 1.874, -13.583], [-2.019, 3.328, -13.189], [0.959, 5.856, -13.273], [2.996, 3.645, -11.98], [-1.425, 6.012, -11.988], [-1.498, 1.037, -11.961], [-4.616, 4.502, -10.409], [-0.024, 7.086, -10.39], [0.008, 1.787, -10.386], [-3.062, 1.764, -10.364], [4.63, 4.446, -10.353], [1.52, 4.454, -10.378], [-1.536, 4.402, -10.342], [-6.136, 3.555, -9.838], [-3.104, 3.548, -9.801], [1.53, 6.236, -9.792], [0.006, 3.547, -9.759], [-1.548, 6.205, -9.715], [3.076, 3.579, -9.709], [-1.526, 0.883, -9.699], [-6.149, 3.553, -7.898], [-3.087, 3.555, -7.88], [1.539, 6.222, -7.877], [0.003, 3.55, -7.861], [-1.536, 0.894, -7.845], [-1.535, 6.21, -7.847], [3.075, 3.562, -7.849], [-4.619, 2.667, -7.265], [1.539, 2.658, -7.259], [-7.683, 2.665, -7.257], [-1.544, 2.673, -7.254], [-3.079, 5.328, -7.249], [0.008, 5.328, -7.253], [3.074, 5.337, -7.244], [-4.616, 2.667, -5.356], [-3.076, 5.328, -5.347], [-1.54, 2.669, -5.35], [0.004, 5.329, -5.349], [0.005, 0.003, -5.35], [1.539, 2.661, -5.352], [3.074, 5.332, -5.345], [-6.151, 3.553, -4.723], [3.076, 3.552, -4.724], [-3.079, 3.552, -4.724], [-1.536, 6.218, -4.726], [-1.538, 0.89, -4.726], [0.002, 3.552, -4.725], [1.537, 6.221, -4.723], [-6.153, 3.553, -2.831], [3.077, 3.553, -2.831], [-3.077, 3.553, -2.831], [-1.538, 6.217, -2.831], [-1.538, 0.888, -2.831], [0.0, 3.553, -2.831], [1.538, 6.217, -2.831], [0.0, 1.776, -2.204], [1.538, 4.441, -2.204], [-4.615, 4.441, -2.204], [4.615, 4.441, -2.204], [-3.077, 1.776, -2.204], [-1.538, 4.441, -2.204], [0.0, 7.105, -2.204], [0.0, 1.776, -0.317], [1.538, 4.441, -0.317], [-4.615, 4.441, -0.317], [4.615, 4.441, -0.317], [-3.077, 1.776, -0.317], [-1.538, 4.441, -0.317], [0.0, 7.105, -0.317], [-4.615, 2.664, 0.307], [-3.077, 5.329, 0.307], [-1.538, 2.664, 0.307], [0.0, 5.329, 0.307], [0.0, 0.0, 0.307], [1.538, 2.664, 0.307], [3.077, 5.329, 0.307], [-4.615, 2.664, 2.2], [-3.077, 5.329, 2.2], [-1.538, 2.664, 2.2], [0.0, 5.329, 2.2], [0.0, 0.0, 2.2], [1.538, 2.664, 2.2], [3.077, 5.329, 2.2], [0.0, 1.776, 2.831], [1.538, 4.441, 2.831], [-4.615, 4.441, 2.831], [4.615, 4.441, 2.831], [-3.077, 1.776, 2.831], [-1.538, 4.441, 2.831], [0.0, 7.105, 2.831], [-0.003, 1.774, 4.72], [1.539, 4.437, 4.719], [-4.616, 4.44, 4.722], [4.613, 4.441, 4.72], [-3.075, 1.774, 4.72], [-1.539, 4.441, 4.717], [0.002, 7.101, 4.721], [-6.157, 3.549, 5.346], [3.077, 3.553, 5.354], [-3.074, 3.552, 5.344], [-1.542, 6.218, 5.346], [-1.541, 0.885, 5.357], [-0.002, 3.55, 5.343], [1.545, 6.21, 5.349], [-0.003, 3.549, 7.23], [-3.07, 3.547, 7.231], [-6.157, 3.55, 7.232], [-1.547, 6.22, 7.233], [1.552, 6.207, 7.238], [3.077, 3.554, 7.246], [-1.542, 0.884, 7.252], [-4.612, 2.658, 7.828], [-0.004, 5.335, 7.833], [1.536, 2.664, 7.856], [-3.084, 5.321, 7.864], [-1.534, 2.658, 7.875], [-0.006, 0.0, 7.874], [3.089, 5.318, 7.921], [-4.6, 2.652, 9.705], [-0.004, 5.344, 9.71], [1.527, 2.662, 9.748], [-3.103, 5.304, 9.76], [-0.007, 0.006, 9.777], [-1.521, 2.668, 9.784], [3.101, 5.316, 9.859], [-6.137, 3.533, 10.332], [1.533, 6.231, 10.348], [0.006, 3.591, 10.348], [-3.074, 3.519, 10.354], [-1.566, 6.208, 10.355], [3.046, 3.502, 10.461], [-1.496, 0.919, 10.494], [-5.893, 3.49, 12.181], [0.162, 3.944, 12.196], [-1.677, 6.18, 12.214], [1.387, 6.063, 12.218], [-3.308, 3.504, 12.227], [2.997, 3.137, 12.374], [-1.347, 1.059, 12.449], [0.828, 2.301, 13.658], [-1.668, 4.285, 13.657], [4.424, 4.425, 13.699], [-0.13, 7.078, 13.712], [-3.28, 1.672, 13.806], [2.006, 4.59, 14.989], [-5.016, 3.435, 15.307], [-1.082, 2.024, 15.392], [-1.83, 6.048, 15.665], [0.701, 6.394, 16.524], [-2.726, 3.672, 16.541], [4.094, 5.253, 16.579], [1.244, 2.611, 16.619], [-4.165, 5.604, 17.965], [-0.329, 4.293, 18.044], [-3.406, 1.593, 18.227], [-7.218, 2.926, 17.844], [-2.649, 3.941, 19.358], [1.238, 2.419, 19.345], [0.336, 6.54, 19.398], [4.422, 5.031, 19.399], [-4.975, 3.367, 20.799], [-1.106, 2.039, 20.579], [1.998, 4.714, 20.573], [-1.809, 6.064, 20.958]]}, "structure_relaxed_in_r2scan": {"lattice_angstrom": [[6.153, 5.329, 0.0], [-7.692, 2.664, 0.0], [-1.372, -1.567, 36.9]], "species": ["Ru", "Ru", "Ru", "Ru", "Sb", "Sb", "Sb", "Sb", "Ru", "Ru", "Ru", "Si", "Si", "Si", "Si", "Si", "Si", "Si", "C", "C", "C", "C", "C", "C", "C", "Si", "Si", "Si", "Si", "Si", "Si", "Si", "C", "C", "C", "C", "C", "C", "C", "Si", "Si", "Si", "Si", "Si", "Si", "Si", "C", "C", "C", "C", "C", "C", "C", "Si", "Si", "Si", "Si", "Si", "Si", "Si", "C", "C", "C", "C", "C", "C", "C", "Si", "Si", "Si", "Si", "Si", "Si", "Si", "C", "C", "C", "C", "C", "C", "C", "Si", "Si", "Si", "Si", "Si", "Si", "Si", "C", "C", "C", "C", "C", "C", "C", "Si", "Si", "Si", "Si", "Si", "Si", "Si", "C", "C", "C", "C", "C", "C", "C", "Si", "Si", "Si", "Si", "Si", "Si", "Si", "C", "C", "C", "C", "C", "C", "C", "Si", "Si", "Si", "Si", "Si", "Si", "Si", "C", "C", "C", "C", "C", "C", "C", "Si", "Si", "Si", "Si", "Si", "Si", "Si", "Ru", "Ru", "Ru", "Ru", "Ru", "Sb", "Sb", "Sb", "Sb", "Ru", "Ru", "Ru", "Ru", "Sb", "Sb", "Sb", "Sb", "Ru", "Ru", "Ru", "Ru", "Sb", "Sb", "Sb", "Sb"], "cartesian_positions_angstrom": [[-1.053, 5.282, -14.79], [2.455, 4.337, -14.631], [-4.135, 2.617, -14.6], [-0.557, 1.678, -14.588], [4.942, 4.548, -13.892], [1.929, 1.915, -13.641], [-1.994, 3.41, -13.158], [0.948, 5.924, -13.181], [3.031, 3.656, -11.933], [-1.443, 6.028, -11.947], [-1.521, 1.07, -11.969], [-4.615, 4.502, -10.409], [-0.017, 7.084, -10.393], [0.002, 1.78, -10.388], [-3.069, 1.758, -10.348], [4.632, 4.435, -10.333], [1.501, 4.445, -10.403], [-1.548, 4.378, -10.359], [-6.139, 3.552, -9.833], [-3.111, 3.538, -9.78], [1.526, 6.223, -9.774], [-0.005, 3.534, -9.756], [-1.541, 6.184, -9.715], [3.058, 3.578, -9.702], [-1.523, 0.879, -9.708], [-6.152, 3.55, -7.898], [-3.093, 3.552, -7.875], [1.536, 6.217, -7.874], [-0.001, 3.544, -7.868], [-1.539, 0.888, -7.851], [-1.539, 6.202, -7.858], [3.07, 3.56, -7.859], [-4.624, 2.663, -7.252], [1.536, 2.656, -7.251], [-7.688, 2.66, -7.256], [-1.547, 2.667, -7.247], [-3.084, 5.326, -7.244], [0.003, 5.322, -7.246], [3.073, 5.333, -7.237], [-4.62, 2.664, -5.352], [-3.08, 5.328, -5.35], [-1.543, 2.666, -5.351], [0.001, 5.326, -5.351], [0.002, -0.001, -5.354], [1.536, 2.66, -5.353], [3.074, 5.33, -5.347], [-6.155, 3.552, -4.72], [3.074, 3.552, -4.721], [-3.08, 3.552, -4.72], [-1.539, 6.216, -4.722], [-1.538, 0.888, -4.722], [-0.002, 3.551, -4.721], [1.536, 6.218, -4.719], [-6.153, 3.553, -2.831], [3.077, 3.553, -2.831], [-3.077, 3.553, -2.831], [-1.538, 6.217, -2.831], [-1.538, 0.888, -2.831], [0.0, 3.553, -2.831], [1.538, 6.217, -2.831], [0.0, 1.776, -2.204], [1.538, 4.441, -2.204], [-4.615, 4.441, -2.204], [4.615, 4.441, -2.204], [-3.077, 1.776, -2.204], [-1.538, 4.441, -2.204], [0.0, 7.105, -2.204], [0.0, 1.776, -0.317], [1.538, 4.441, -0.317], [-4.615, 4.441, -0.317], [4.615, 4.441, -0.317], [-3.077, 1.776, -0.317], [-1.538, 4.441, -0.317], [0.0, 7.105, -0.317], [-4.615, 2.664, 0.307], [-3.077, 5.329, 0.307], [-1.538, 2.664, 0.307], [0.0, 5.329, 0.307], [0.0, 0.0, 0.307], [1.538, 2.664, 0.307], [3.077, 5.329, 0.307], [-4.615, 2.664, 2.2], [-3.077, 5.329, 2.2], [-1.538, 2.664, 2.2], [0.0, 5.329, 2.2], [0.0, 0.0, 2.2], [1.538, 2.664, 2.2], [3.077, 5.329, 2.2], [0.0, 1.776, 2.831], [1.538, 4.441, 2.831], [-4.615, 4.441, 2.831], [4.615, 4.441, 2.831], [-3.077, 1.776, 2.831], [-1.538, 4.441, 2.831], [0.0, 7.105, 2.831], [-0.008, 1.77, 4.721], [1.532, 4.434, 4.72], [-4.621, 4.433, 4.722], [4.608, 4.437, 4.72], [-3.08, 1.77, 4.721], [-1.544, 4.437, 4.72], [-0.006, 7.099, 4.72], [-6.164, 3.545, 5.344], [3.069, 3.546, 5.344], [-3.079, 3.545, 5.344], [-1.548, 6.215, 5.343], [-1.546, 0.881, 5.354], [-0.009, 3.546, 5.343], [1.535, 6.209, 5.344], [-0.015, 3.539, 7.232], [-3.081, 3.538, 7.235], [-6.17, 3.544, 7.233], [-1.555, 6.213, 7.232], [1.527, 6.207, 7.233], [3.064, 3.538, 7.234], [-1.548, 0.877, 7.25], [-4.628, 2.658, 7.834], [-0.02, 5.322, 7.834], [1.524, 2.653, 7.847], [-3.09, 5.316, 7.851], [-1.544, 2.646, 7.876], [-0.015, -0.009, 7.883], [3.065, 5.309, 7.879], [-4.627, 2.654, 9.719], [-0.025, 5.317, 9.716], [1.51, 2.646, 9.741], [-3.103, 5.298, 9.742], [-0.016, -0.021, 9.794], [-1.541, 2.658, 9.791], [3.03, 5.286, 9.783], [-6.165, 3.543, 10.378], [1.502, 6.225, 10.336], [0.0, 3.559, 10.371], [-3.087, 3.519, 10.349], [-1.572, 6.19, 10.378], [3.04, 3.487, 10.411], [-1.566, 0.871, 10.44], [-5.96, 3.585, 12.262], [0.213, 3.92, 12.239], [-1.597, 6.168, 12.257], [1.303, 6.088, 12.217], [-3.244, 3.565, 12.228], [3.074, 3.09, 12.306], [-1.893, 0.69, 12.265], [1.272, 2.603, 13.859], [-1.604, 4.293, 13.692], [4.425, 4.33, 13.718], [-0.105, 7.155, 13.733], [-3.278, 1.728, 13.753], [2.043, 4.768, 15.155], [-4.898, 3.556, 15.414], [-0.962, 1.98, 15.131], [-1.759, 6.038, 15.735], [0.699, 6.544, 16.533], [-2.51, 3.596, 16.508], [4.216, 5.322, 16.584], [1.124, 2.737, 16.664], [-4.179, 5.655, 17.872], [-0.288, 4.315, 18.237], [-3.353, 1.657, 18.264], [-7.201, 3.048, 17.842], [-2.707, 4.058, 19.353], [1.401, 2.336, 19.472], [0.329, 6.707, 19.362], [4.472, 5.029, 19.431], [-4.888, 3.352, 20.952], [-1.024, 2.07, 20.567], [2.006, 4.779, 20.547], [-1.751, 6.098, 20.951]]}}, {"contact_face": "(100)", "contact_strains_percent": [-6.7, -7.0], "area_angstrom2": 65.6, "formula": "C64Ru33Sb30Si72", "electron_barrier_eV": 1.04, "hole_barrier_eV": 1.87, "interface_energy_J_per_m2": 0.98, "rough_electron_barrier_at_the_opposite_face_eV": 0.84, "k_mesh": [4, 4, 1], "largest_force_eV_per_angstrom": 0.112, "relaxation_settled": true, "thickest_mixed_layer_angstrom": 0.0, "contact_atoms": 63, "contact_atoms_over_3.6_angstrom_from_the_semiconductors": 46, "structure_from_the_learned_potential": {"lattice_angstrom": [[6.153, 0.0, 0.0], [0.0, 10.658, 0.0], [-0.817, -2.055, 39.7]], "species": ["Ru", "Ru", "Ru", "Ru", "Ru", "Ru", "Sb", "Sb", "Sb", "Sb", "Sb", "Sb", "Ru", "Ru", "Si", "Si", "Si", "Si", "Si", "Si", "Si", "Si", "C", "C", "C", "C", "C", "C", "C", "C", "Si", "Si", "Si", "Si", "Si", "Si", "Si", "Si", "C", "C", "C", "C", "C", "C", "C", "C", "Si", "Si", "Si", "Si", "Si", "Si", "Si", "Si", "C", "C", "C", "C", "C", "C", "C", "C", "Si", "Si", "Si", "Si", "Si", "Si", "Si", "Si", "C", "C", "C", "C", "C", "C", "C", "C", "Si", "Si", "Si", "Si", "Si", "Si", "Si", "Si", "C", "C", "C", "C", "C", "C", "C", "C", "Si", "Si", "Si", "Si", "Si", "Si", "Si", "Si", "C", "C", "C", "C", "C", "C", "C", "C", "Si", "Si", "Si", "Si", "Si", "Si", "Si", "Si", "C", "C", "C", "C", "C", "C", "C", "C", "Si", "Si", "Si", "Si", "Si", "Si", "Si", "Si", "C", "C", "C", "C", "C", "C", "C", "C", "Si", "Si", "Si", "Si", "Si", "Si", "Si", "Si", "Ru", "Ru", "Ru", "Ru", "Ru", "Ru", "Ru", "Sb", "Sb", "Sb", "Sb", "Sb", "Sb", "Ru", "Ru", "Ru", "Ru", "Ru", "Ru", "Sb", "Sb", "Sb", "Sb", "Sb", "Sb", "Ru", "Ru", "Ru", "Ru", "Ru", "Ru", "Sb", "Sb", "Sb", "Sb", "Sb", "Sb", "Ru", "Ru", "Ru", "Ru", "Ru", "Ru", "Sb", "Sb", "Sb", "Sb", "Sb", "Sb"], "cartesian_positions_angstrom": [[5.795, -0.001, -14.85], [5.932, 7.212, -15.116], [5.832, 4.022, -15.091], [3.426, 1.982, -14.968], [3.537, 8.831, -14.764], [3.539, 5.789, -14.913], [1.133, 8.94, -13.644], [0.962, 2.018, -13.864], [1.229, 5.513, -13.632], [3.947, 0.39, -13.014], [3.979, 3.818, -13.24], [4.602, 7.175, -12.918], [0.136, 3.621, -11.976], [3.007, 8.927, -11.866], [6.092, 7.088, -10.479], [3.131, 1.749, -10.479], [0.016, 1.808, -10.409], [1.516, 9.774, -10.317], [4.648, 4.453, -10.383], [3.026, 7.123, -10.32], [1.581, 4.433, -10.36], [4.588, 9.766, -10.301], [6.131, 8.863, -9.792], [1.496, 6.215, -9.807], [1.553, 0.909, -9.813], [4.648, 0.892, -9.762], [3.121, 3.535, -9.807], [4.578, 6.221, -9.765], [0.019, 3.566, -9.717], [3.052, 8.887, -9.649], [6.146, 8.872, -7.87], [1.549, 0.898, -7.89], [1.519, 6.218, -7.882], [4.626, 0.894, -7.867], [4.605, 6.218, -7.865], [3.093, 3.546, -7.888], [0.011, 3.559, -7.846], [3.068, 8.886, -7.806], [0.012, 10.656, -7.268], [3.064, 5.326, -7.272], [1.552, 2.667, -7.262], [3.081, 0.014, -7.246], [1.525, 7.986, -7.242], [6.145, 5.333, -7.25], [4.626, 2.668, -7.253], [4.612, 7.991, -7.238], [6.152, 5.331, -5.346], [1.534, 7.99, -5.342], [0.006, 0.001, -5.355], [1.544, 2.665, -5.353], [3.072, 5.327, -5.358], [4.618, 7.992, -5.34], [3.079, 10.666, -5.345], [4.618, 2.667, -5.349], [4.61, 6.215, -4.725], [6.154, 8.884, -4.721], [4.62, 0.89, -4.726], [6.157, 3.553, -4.727], [1.538, 6.214, -4.723], [3.076, 8.883, -4.725], [1.54, 0.89, -4.724], [3.079, 3.554, -4.726], [4.615, 6.217, -2.831], [6.153, 8.882, -2.831], [4.615, 0.888, -2.831], [6.153, 3.553, -2.831], [1.538, 6.217, -2.831], [3.077, 8.882, -2.831], [1.538, 0.888, -2.831], [3.077, 3.553, -2.831], [3.077, 7.105, -2.204], [4.615, 9.77, -2.204], [3.077, 1.776, -2.204], [4.615, 4.441, -2.204], [6.153, 7.105, -2.204], [1.538, 9.77, -2.204], [6.153, 1.776, -2.204], [1.538, 4.441, -2.204], [3.077, 7.105, -0.317], [4.615, 9.77, -0.317], [3.077, 1.776, -0.317], [4.615, 4.441, -0.317], [6.153, 7.105, -0.317], [1.538, 9.77, -0.317], [6.153, 1.776, -0.317], [1.538, 4.441, -0.317], [6.153, 5.329, 0.307], [1.538, 7.993, 0.307], [0.0, 0.0, 0.307], [1.538, 2.664, 0.307], [3.077, 5.329, 0.307], [4.615, 7.993, 0.307], [3.077, 10.658, 0.307], [4.615, 2.664, 0.307], [6.153, 5.329, 2.2], [1.538, 7.993, 2.2], [0.0, 0.0, 2.2], [1.538, 2.664, 2.2], [3.077, 5.329, 2.2], [4.615, 7.993, 2.2], [3.077, 10.658, 2.2], [4.615, 2.664, 2.2], [3.077, 7.105, 2.831], [4.615, 9.77, 2.831], [3.077, 1.776, 2.831], [4.615, 4.441, 2.831], [6.153, 7.105, 2.831], [1.538, 9.77, 2.831], [6.153, 1.776, 2.831], [1.538, 4.441, 2.831], [3.077, 7.1, 4.714], [4.614, 9.773, 4.716], [3.077, 1.774, 4.719], [4.613, 4.437, 4.714], [6.153, 7.102, 4.716], [1.536, 9.77, 4.714], [6.153, 1.775, 4.715], [1.539, 4.436, 4.715], [4.616, 6.214, 5.35], [6.151, 8.882, 5.349], [4.618, 0.89, 5.362], [6.152, 3.55, 5.337], [1.538, 6.214, 5.35], [3.075, 8.879, 5.34], [1.537, 0.886, 5.353], [3.076, 3.547, 5.353], [3.074, 8.876, 7.215], [6.149, 3.552, 7.216], [1.533, 6.205, 7.236], [-0.004, 8.882, 7.232], [1.538, 0.895, 7.242], [4.624, 6.204, 7.235], [4.622, 0.904, 7.257], [3.075, 3.536, 7.244], [1.534, 7.99, 7.847], [3.08, -0.007, 7.841], [4.61, 7.988, 7.847], [3.079, 5.316, 7.846], [1.524, 2.667, 7.866], [0.007, -0.002, 7.882], [0.004, 5.319, 7.867], [4.62, 2.68, 7.886], [1.544, 7.999, 9.719], [3.102, 10.601, 9.704], [3.1, 5.265, 9.704], [4.573, 7.976, 9.721], [0.023, 0.027, 9.763], [1.333, 2.774, 9.756], [0.019, 5.143, 9.765], [4.781, 2.832, 9.794], [-0.026, 8.816, 11.241], [4.624, 6.193, 11.2], [1.637, 0.93, 11.211], [1.574, 6.217, 11.185], [3.067, 8.863, 11.204], [4.555, 0.952, 11.188], [2.986, 3.512, 11.264], [0.586, 3.599, 12.942], [6.166, 10.752, 13.154], [6.226, 6.906, 13.279], [3.476, 5.228, 13.556], [3.455, 1.914, 13.526], [3.118, 8.834, 13.872], [5.786, 4.984, 15.053], [5.773, 2.079, 14.889], [1.949, 6.732, 15.089], [5.727, 8.87, 14.848], [1.895, 0.345, 14.947], [1.982, 3.514, 15.182], [4.395, 6.99, 16.217], [4.302, 10.777, 16.086], [4.272, 3.458, 16.519], [1.335, 5.236, 17.209], [1.304, 8.925, 16.731], [1.156, 1.72, 17.067], [5.03, 5.313, 18.26], [5.068, 9.062, 17.962], [5.0, 1.487, 18.298], [2.708, 7.319, 18.214], [2.698, 10.562, 18.258], [2.626, 3.298, 18.497], [0.29, 7.226, 19.359], [0.404, 10.496, 19.587], [0.152, 3.431, 19.61], [3.26, 5.382, 20.143], [3.54, 8.872, 20.156], [3.32, 1.555, 20.391], [5.721, 5.53, 21.311], [5.786, 8.741, 21.518], [5.77, 1.508, 21.492], [1.945, 7.256, 21.478], [1.998, 10.32, 21.691], [1.951, 3.517, 21.507], [4.231, 7.044, 22.788], [4.403, 10.494, 22.919], [4.402, 3.542, 22.535], [1.257, 5.33, 23.294], [1.24, 8.646, 23.644], [1.317, 1.79, 23.448]]}, "structure_relaxed_in_r2scan": {"lattice_angstrom": [[6.153, 0.0, 0.0], [0.0, 10.658, 0.0], [-0.811, -2.05, 39.694]], "species": ["Ru", "Ru", "Ru", "Ru", "Ru", "Ru", "Sb", "Sb", "Sb", "Sb", "Sb", "Sb", "Ru", "Ru", "Si", "Si", "Si", "Si", "Si", "Si", "Si", "Si", "C", "C", "C", "C", "C", "C", "C", "C", "Si", "Si", "Si", "Si", "Si", "Si", "Si", "Si", "C", "C", "C", "C", "C", "C", "C", "C", "Si", "Si", "Si", "Si", "Si", "Si", "Si", "Si", "C", "C", "C", "C", "C", "C", "C", "C", "Si", "Si", "Si", "Si", "Si", "Si", "Si", "Si", "C", "C", "C", "C", "C", "C", "C", "C", "Si", "Si", "Si", "Si", "Si", "Si", "Si", "Si", "C", "C", "C", "C", "C", "C", "C", "C", "Si", "Si", "Si", "Si", "Si", "Si", "Si", "Si", "C", "C", "C", "C", "C", "C", "C", "C", "Si", "Si", "Si", "Si", "Si", "Si", "Si", "Si", "C", "C", "C", "C", "C", "C", "C", "C", "Si", "Si", "Si", "Si", "Si", "Si", "Si", "Si", "C", "C", "C", "C", "C", "C", "C", "C", "Si", "Si", "Si", "Si", "Si", "Si", "Si", "Si", "Ru", "Ru", "Ru", "Ru", "Ru", "Ru", "Ru", "Sb", "Sb", "Sb", "Sb", "Sb", "Sb", "Ru", "Ru", "Ru", "Ru", "Ru", "Ru", "Sb", "Sb", "Sb", "Sb", "Sb", "Sb", "Ru", "Ru", "Ru", "Ru", "Ru", "Ru", "Sb", "Sb", "Sb", "Sb", "Sb", "Sb", "Ru", "Ru", "Ru", "Ru", "Ru", "Ru", "Sb", "Sb", "Sb", "Sb", "Sb", "Sb"], "cartesian_positions_angstrom": [[5.743, -0.034, -14.841], [5.908, 7.247, -15.157], [5.801, 4.073, -15.094], [3.379, 1.934, -15.038], [3.49, 8.816, -14.822], [3.548, 5.809, -14.947], [1.128, 8.94, -13.616], [0.92, 2.007, -13.829], [1.217, 5.574, -13.62], [3.878, 0.465, -12.984], [3.914, 3.805, -13.27], [4.605, 7.18, -12.943], [0.083, 3.617, -11.91], [3.02, 8.94, -11.861], [6.097, 7.076, -10.48], [3.139, 1.76, -10.503], [0.025, 1.806, -10.392], [1.52, 9.773, -10.324], [4.647, 4.458, -10.352], [3.027, 7.111, -10.328], [1.584, 4.426, -10.365], [4.608, 9.762, -10.305], [6.142, 8.855, -9.786], [1.501, 6.205, -9.793], [1.564, 0.902, -9.814], [4.653, 0.886, -9.763], [3.121, 3.539, -9.79], [4.577, 6.226, -9.752], [0.028, 3.564, -9.712], [3.06, 8.882, -9.673], [6.15, 8.869, -7.874], [1.554, 0.892, -7.895], [1.522, 6.213, -7.879], [4.634, 0.888, -7.875], [4.601, 6.217, -7.866], [3.093, 3.542, -7.885], [0.012, 3.555, -7.856], [3.072, 8.883, -7.83], [0.018, 10.651, -7.258], [3.065, 5.32, -7.254], [1.551, 2.66, -7.254], [3.086, 0.006, -7.247], [1.532, 7.984, -7.242], [6.144, 5.328, -7.244], [4.629, 2.66, -7.247], [4.613, 7.99, -7.236], [6.151, 5.329, -5.35], [1.534, 7.988, -5.348], [0.008, -0.003, -5.357], [1.545, 2.661, -5.355], [3.072, 5.324, -5.354], [4.616, 7.991, -5.345], [3.08, 10.662, -5.351], [4.619, 2.662, -5.352], [4.611, 6.215, -4.72], [6.154, 8.882, -4.719], [4.621, 0.887, -4.723], [6.158, 3.552, -4.723], [1.537, 6.215, -4.719], [3.075, 8.883, -4.722], [1.541, 0.888, -4.721], [3.08, 3.551, -4.722], [4.615, 6.217, -2.831], [6.153, 8.882, -2.831], [4.615, 0.888, -2.831], [6.153, 3.553, -2.831], [1.538, 6.217, -2.831], [3.077, 8.882, -2.831], [1.538, 0.888, -2.831], [3.077, 3.553, -2.831], [3.077, 7.105, -2.204], [4.615, 9.77, -2.204], [3.077, 1.776, -2.204], [4.615, 4.441, -2.204], [6.153, 7.105, -2.204], [1.538, 9.77, -2.204], [6.153, 1.776, -2.204], [1.538, 4.441, -2.204], [3.077, 7.105, -0.317], [4.615, 9.77, -0.317], [3.077, 1.776, -0.317], [4.615, 4.441, -0.317], [6.153, 7.105, -0.317], [1.538, 9.77, -0.317], [6.153, 1.776, -0.317], [1.538, 4.441, -0.317], [6.153, 5.329, 0.307], [1.538, 7.993, 0.307], [0.0, 0.0, 0.307], [1.538, 2.664, 0.307], [3.077, 5.329, 0.307], [4.615, 7.993, 0.307], [3.077, 10.658, 0.307], [4.615, 2.664, 0.307], [6.153, 5.329, 2.2], [1.538, 7.993, 2.2], [0.0, 0.0, 2.2], [1.538, 2.664, 2.2], [3.077, 5.329, 2.2], [4.615, 7.993, 2.2], [3.077, 10.658, 2.2], [4.615, 2.664, 2.2], [3.077, 7.105, 2.831], [4.615, 9.77, 2.831], [3.077, 1.776, 2.831], [4.615, 4.441, 2.831], [6.153, 7.105, 2.831], [1.538, 9.77, 2.831], [6.153, 1.776, 2.831], [1.538, 4.441, 2.831], [3.079, 7.104, 4.718], [4.617, 9.774, 4.723], [3.078, 1.775, 4.725], [4.612, 4.44, 4.716], [6.155, 7.106, 4.719], [1.538, 9.772, 4.72], [6.155, 1.775, 4.721], [1.54, 4.44, 4.716], [4.619, 6.214, 5.347], [6.155, 8.884, 5.351], [4.62, 0.891, 5.367], [6.152, 3.553, 5.33], [1.54, 6.217, 5.345], [3.077, 8.881, 5.342], [1.54, 0.887, 5.358], [3.075, 3.549, 5.351], [3.079, 8.881, 7.225], [6.151, 3.556, 7.207], [1.538, 6.212, 7.232], [0.004, 8.885, 7.24], [1.541, 0.893, 7.255], [4.63, 6.208, 7.236], [4.626, 0.903, 7.27], [3.072, 3.543, 7.246], [1.54, 7.989, 7.85], [3.085, -0.005, 7.857], [4.618, 7.99, 7.839], [3.081, 5.323, 7.834], [1.518, 2.669, 7.862], [0.012, -0.003, 7.889], [0.015, 5.318, 7.859], [4.622, 2.69, 7.879], [1.562, 8.001, 9.726], [3.12, 10.586, 9.729], [3.093, 5.284, 9.691], [4.577, 7.983, 9.708], [0.03, 0.027, 9.784], [1.327, 2.774, 9.754], [0.031, 5.183, 9.763], [4.764, 2.843, 9.787], [-0.02, 8.796, 11.232], [4.628, 6.196, 11.181], [1.683, 0.954, 11.208], [1.591, 6.227, 11.209], [3.082, 8.831, 11.194], [4.551, 1.001, 11.188], [2.977, 3.527, 11.23], [0.526, 3.595, 12.98], [6.184, 10.747, 13.113], [6.173, 6.878, 13.282], [3.475, 5.195, 13.519], [3.403, 1.895, 13.5], [3.117, 8.812, 13.861], [5.77, 4.952, 15.073], [5.73, 2.057, 14.898], [1.917, 6.707, 15.051], [5.696, 8.867, 14.848], [1.851, 0.31, 14.958], [1.961, 3.478, 15.176], [4.375, 6.983, 16.199], [4.268, 10.748, 16.077], [4.248, 3.447, 16.521], [1.32, 5.222, 17.176], [1.287, 8.898, 16.707], [1.14, 1.716, 17.045], [5.028, 5.324, 18.261], [5.061, 9.059, 17.976], [4.981, 1.473, 18.264], [2.71, 7.31, 18.209], [2.668, 10.548, 18.257], [2.628, 3.276, 18.489], [0.309, 7.219, 19.352], [0.389, 10.505, 19.578], [0.153, 3.433, 19.584], [3.255, 5.371, 20.144], [3.52, 8.866, 20.124], [3.335, 1.544, 20.369], [5.74, 5.548, 21.28], [5.757, 8.746, 21.476], [5.776, 1.503, 21.462], [1.944, 7.273, 21.485], [1.982, 10.3, 21.652], [1.956, 3.493, 21.469], [4.231, 7.049, 22.775], [4.405, 10.505, 22.926], [4.392, 3.548, 22.527], [1.232, 5.306, 23.27], [1.175, 8.649, 23.618], [1.3, 1.784, 23.446]]}}], "notes_on_the_results": {"notes": ["the search could add or remove atoms at the chemical potentials given, as if from a reservoir, and the interface energy includes what that gained; had the two crystals been their only source, with pure elements left over, the same cells would give 1.62 J/m², or less if those elements reacted in turn"]}, "run_times": ["structure search with the learned potential PET-MAD, 3 runs (169 to 199 atoms): 740 to 1,215 s each on 16 vCPUs (AMD EPYC, Intel Xeon).", "r²SCAN relaxation in our DFT code, 3 runs (169 to 199 atoms): 166 to 609 s each on 16 vCPUs (AMD EPYC).", "r²SCAN single point in our DFT code (187 atoms): 1,027 s on 16 vCPUs (AMD EPYC).", "r²SCAN single point in our DFT code, 2 runs (169 to 199 atoms): 151 to 217 s each on 16 vCPUs (AMD EPYC)."]}